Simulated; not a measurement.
{"film": "amorphous Ga–Zn oxide (Ga:Zn = 5:1)", "defect": "an oxygen vacancy", "method": "Plane-wave PAW DFT in VASP 6.6.1, with the potentials In_d, Ga_d_GW, Zn, O and H, at 450 eV, in a periodic amorphous cell of about 72 metal atoms, made self-consistent at the one k-point (¼, ¼, ¼). Each run begins with a rough one in PBEsol, which in a charged cell gives a BRMIX warning, as it starts from neutral atoms. Every run is a single point at a structure that r²SCAN relaxed in our DFT code, in a cell that a learned potential had quenched. A defect's structure is a minimum from a search about one site. It needn't be the lowest there, nor its charge the stable one. The cell has one defect for about 100 O, and a uniform background cancels any charge. Its O are matched to the perfect film's by the least movement, which also names any vacant site, and a distance from the defect is from the nearest of that site and its H. r²SCAN and LAK are meta-GGAs, and HSE06 is a screened hybrid. A quadrupole coupling, as NMR sees it, is C_Q = eQV_zz/h, where V_zz is the largest principal value in size of the electric field gradient at the nucleus, with the atoms at rest and no spin. η is that tensor's asymmetry, from 0 to 1, and near 1 the sign of C_Q means little. Q is 2.85783 for ²H, −25.58 for ¹⁷O, 772 for ¹¹⁵In, 107 for ⁷¹Ga and 122 for ⁶⁷Zn, in mb (Pyykkö, Mol. Phys. 116, 1328, 2018), the last good to 8%. The cores are frozen, so their polarisation is left out. The atoms described are any H, any hydroxyl's O, the nearest metal to any H on metal and, where electrons are trapped, the nearby metal or pair of metals whose spheres gain most s electrons in r²SCAN. Beside an H, those must also match the metals that hold the electrons in our DFT code. If that leaves no O or no metal, the most changed one is added, which is that within 4 Å whose 1s level the defect moves most, up or down. In, Ga and Zn count as bonded to O within 2.65, 2.35 and 2.5 Å, and to H within 2.45, 2.2 and 2.25, and H to O within 1.3.", "film's_making": "The film is modelled by 8 cubic, periodic and stoichiometric cells of 174 atoms, with no surface and no hydrogen of their own. A learned potential cooled each from a melt, at 10 K/ps from 1,900 to 700 K, at no pressure. r²SCAN relaxed the cells to zero pressure, though a cube keeps a shear stress of about 1 GPa, and aged them: it put a vacancy (neutral, and +2) or a proton at each O, or a hydride beside each metal atom, relaxed, undid that and relaxed again, and kept any form that was over 0.04 eV lower with no O–O or metal–metal bond. A wider search can still find lower ones. A sputtered or ALD film isn't made so, and its structure may differ.", "known_errors": "Against PySCF's r²SCAN with all electrons in 11 small molecules, the gradients at In, Ga and Zn were on average 10 to 12% too small with the usual potentials, and 2 to 4% with semicore ones, which free the next s and p shells. With either they were about 4% too small at O, and 3% too large at H. In four cells of amorphous InGaZnO₄, semicore potentials raised In's by 10%, Ga's by 9% and Zn's by 4%. No value here is corrected for that. In five defects' cells with the usual potentials, a cutoff of 600 eV or four k-points moved an element's in r²SCAN by under 1% on average. No larger cell was tried, and no second code has repeated a film.", "lab_check": "Against seven measured couplings of Zn, Ga and O in crystalline oxides and hydroxides, r²SCAN's median miss was 20%, which misses our bar of 15%, LAK's 20% and HSE06's 18%. r²SCAN's were 20 to 26% too small at three Ga, 43% at the one Zn, and up to 17% too large at three O. With semicore potentials, which we tried afterwards, its median miss was 18%. We found none at In or H, or in a film.", "series": "Quadrupole couplings: oxygen vacancies in amorphous Ga–Zn oxide (Ga:Zn = 5:1)", "cell": {"name": "cell 6, site 141", "atoms_with_no_defect": "Ga60 Zn12 O102", "side_Å": 12.78, "film's_density_g/cm³": 5.2}, "charge": "+2", "metals_about_the_vacant_site_in_the_perfect_film": "Ga3", "atoms_within_4_Å_of_the_defect_or_described_below,_by_their_numbers_in_this_cell,_xyz_in_Å": "the vacant site: 0.00 0.00 0.00; O 135: 1.43 -0.69 -0.40; Ga 42: -0.29 -1.81 -0.57; Ga 53: -0.27 1.42 1.60; Ga 44: 1.94 0.98 -0.78; O 108: 0.96 2.10 0.29; O 163: -1.68 0.20 1.83; O 125: 0.46 -2.24 1.20; O 121: -0.52 -1.21 -2.37; O 137: -1.48 1.96 -1.38; O 85: -2.06 -2.09 0.06; Ga 48: 2.21 -1.85 0.81; O 170: 1.50 1.12 -2.57; O 103: 0.92 0.86 2.96; O 109: -1.60 2.74 1.54; Ga 3: -2.73 -1.50 1.69; Ga 2: -0.07 2.10 -3.03; O 76: 0.20 -3.42 -1.49; Ga 41: -2.21 3.19 -0.18; Ga 34: -2.23 -1.53 -2.87; O 149: 3.16 -1.06 2.13; Ga 6: -3.19 1.46 1.89; Ga 22: 1.05 3.81 -0.52", "nuclei": [{"nucleus": "¹⁷O of atom 108", "is": "the most changed O within 4 Å", "neighbours_(and_how_many_O_each_metal_has)": "Ga at 1.84 Å (4 O), Ga at 1.89 Å (4 O), Ga at 1.92 Å (4 O)", "from_the_defect_Å": 2.33, "in_the_perfect_film": "Ga at 1.81 Å (4 O), Ga at 1.83 Å (4 O), Ga at 2.23 Å (5 O)", "moved_from_there_Å": 0.29, "in_the_perfect_film_in_r²SCAN": {"C_Q_MHz": 5.34, "η": 0.22}, "C_Q_MHz": {"r²SCAN": 6.39, "LAK": 6.0, "HSE06": 6.57}, "η": {"r²SCAN": 0.54, "LAK": 0.56, "HSE06": 0.53}}, {"nucleus": "⁷¹Ga of atom 53", "is": "the most changed metal within 4 Å", "neighbours": "O at 1.87, 1.88, 1.90 and 1.92 Å; nearest metal Ga at 2.94 Å", "from_the_defect_Å": 2.16, "in_the_perfect_film": "O at 1.87, 1.89, 1.94, 1.95 and 2.23 Å; nearest metal Ga at 2.87 Å", "moved_from_there_Å": 0.36, "in_the_perfect_film_in_r²SCAN": {"C_Q_MHz": -11.4, "η": 0.42}, "C_Q_MHz": {"r²SCAN": 30.9, "LAK": 30.9, "HSE06": 31.9}, "η": {"r²SCAN": 0.12, "LAK": 0.12, "HSE06": 0.12}}], "other_atoms_within_4_Å": {"columns": "the atom (and its neighbours), its distance from the defect in Å, C_Q in MHz in the perfect film in r²SCAN, the same here in r²SCAN, LAK and HSE06, and η here in r²SCAN", "rows": ["O 135 (Ga3, was Ga2Zn) 1.63 4.64 5.42 5.12 5.59 0.35", "Ga 42 (5 O) 1.92 8.7 15.0 15.1 15.6 0.99", "Ga 44 (4 O) 2.31 14.0 10.3 10.2 10.5 0.72", "O 163 (Ga3) 2.50 3.07 4.41 4.09 4.63 0.89", "O 125 (Ga3) 2.58 5.80 4.72 4.43 4.85 0.04", "O 121 (Ga3) 2.71 4.25 4.23 4.03 4.31 0.50", "O 137 (Ga3) 2.81 5.12 4.48 4.19 4.63 0.60", "O 85 (Ga3) 2.93 5.00 5.05 4.72 5.27 0.68", "Ga 48 (4 O) 3.00 24.5 -17.5 -17.6 -18.3 0.60", "O 170 (Ga3) 3.18 6.09 6.27 5.85 6.49 0.43", "O 103 (Ga3) 3.22 6.81 6.60 6.17 6.81 0.64", "O 109 (Ga3) 3.53 3.92 3.93 3.76 4.00 0.87", "Ga 3 (5 O) 3.54 14.7 -14.3 -14.5 -14.8 0.18", "Ga 2 (5 O) 3.69 -13.9 -17.0 -17.1 -17.8 0.52", "O 76 (Ga3) 3.74 3.53 3.56 3.37 3.71 0.38", "Ga 41 (4 O) 3.89 -17.5 16.3 16.5 16.9 0.96", "Ga 34 (4 O) 3.94 -15.4 16.6 16.6 -17.2 0.99", "O 149 (Ga2Zn) 3.95 5.99 4.99 4.62 5.16 0.85", "Ga 6 (5 O) 3.99 7.6 -10.8 -10.9 -11.4 0.77", "Ga 22 (4 O) 3.99 -9.9 -15.6 -15.6 -16.4 0.59"]}, "run_times": ["r²SCAN ground state, with core levels and field gradients, in VASP, 2 runs (173 to 174 atoms): 408 to 541 s each on 16 vCPUs (AMD EPYC, Intel Xeon).", "LAK ground state, with core levels and field gradients, in VASP (173 atoms): 576 s on 16 vCPUs (Intel Xeon).", "HSE06 ground state, with core levels and field gradients, in VASP (173 atoms): 4,097 s on 16 vCPUs (AMD EPYC)."]}